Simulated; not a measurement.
{"formula": "B6N6H10", "space_group": "C2/c", "property": "effective masses", "method": {"name": "r²SCAN+rVV10 without spin–orbit coupling or phonons, as the bare bands' conductivity masses, averaged over each edge's carriers at 300 K", "program": "The DFT code and BoltzTraP2 26.3.1"}, "notes": ["A carrier's mass is the harmonic mean over directions.", "The distance to the next band is the least at one k-point, among the states within 0.1 eV of the edge.", "Values are capped at 50 mₑ. A heavier mass is only rough, and the interpolation's noise can make it far too light.", "Coordinates of k are in the reciprocal axes of the conventional cell.", "The remaining notes are on the crystal's structure and ground state.", "In a crystal of molecules, the gap in r²SCAN+rVV10 was typically 35 to 45% narrower than by G₀W₀ in our tests."], "caution": "Some of these results are doubtful; see the notes after them.", "structure": {"cell": {"a": 9.141, "b": 20.083, "c": 5.275, "beta": 124.02}, "sites": [["B", "4e", 0, 0.0743, 0.25], ["B", "4e", 0, 0.2928, 0.25], ["B", "8f", 0.0855, 0.1825, 0.1339], ["B", "8f", 0.0886, 0.4016, 0.1379], ["N", "4e", 0, 0.2197, 0.25], ["N", "4e", 0, 0.4364, 0.25], ["N", "8f", 0.0794, 0.1118, 0.1284], ["N", "8f", 0.0829, 0.3309, 0.1335], ["H", "4e", 0, 0.0148, 0.25], ["H", "4e", 0, 0.4866, 0.25], ["H", "8f", 0.1394, 0.0874, 0.0432], ["H", "8f", 0.1441, 0.3067, 0.0505], ["H", "8f", 0.1621, 0.2102, 0.0395], ["H", "8f", 0.1654, 0.4313, 0.0484]], "relaxed_in": "r²SCAN+rVV10", "starting_structure": "a calculated one from the Materials Cloud three-dimensional crystals database, as copied in the data set Massive Atomic Diversity"}, "values": {"electron_mass_mₑ": 1.9, "electron_masses_by_direction_mₑ": {"at 15° from the normal to the ab plane": 0.94, "at 15° from a": 2.6, "along b": 9.5}, "electron_density_of_states_mass_mₑ": 3.6, "effective_density_of_conduction_states_at_300_K_per_cm3": 1.7e+20, "conduction_bottom_at": "near k = (0.12, 0, 0.28)", "distance_to_the_next_conduction_band_eV": 0.11, "hole_mass_mₑ": 4.9, "hole_masses_by_direction_mₑ": {"at 5° from the normal to the bc plane": 2.0, "at 5° from c": 8.5, "along b": "over 50"}, "hole_density_of_states_mass_mₑ": 6.3, "effective_density_of_valence_states_at_300_K_per_cm3": 4e+20, "valence_top_at": "Γ", "distance_to_the_next_valence_band_eV": 0.31}, "ground_state": {"method": "r²SCAN+rVV10", "program": "dft", "energy_above_hull_meV_per_atom": 123, "magnetic_order": "none"}, "notes_on_the_results": {"notes": ["Holes, whose edge lies at Γ: 2.02 mₑ at 5° from the normal to the bc plane, 8.47 at 5° from c and 290 along b, with a harmonic mean of 4.86. Their density-of-states mass, with all bands and valleys, is 6.34 mₑ. At the edge's own wavevector, the next band lies 0.48 eV lower. Among the states within 0.1 eV of the edge, that vertical distance falls to about 0.31 eV."], "on_the_method": {"known_error": "We have no test on crystals of molecules or on bands as narrow as its holes', whose masses depend strongly on the functional, and whose real carriers often hop as small polarons."}}, "run_times": {"this_property": ["r²SCAN+rVV10 single point with band energies, 7 runs (44 atoms, 36 k-points): from 6 s (bands at 1 k-point) to 26 s (bands at 320 k-points) on 16 vCPUs (AMD EPYC), summing to 2.0 min.", "BoltzTraP2, band interpolation and Boltzmann transport (44 atoms, 8 bands, 651 irreducible k-points): 32 s on 4 vCPUs (AMD EPYC).", "Together these used 35 vCPU-minutes."]}}